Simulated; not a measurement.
{"formula": "Cs2TiF5", "space_group": "Pmmm", "property": "relaxed structure and formation energy", "method": {"name": "r²SCAN+U (U = 1.4 eV on Ti)", "program": "dft", "known_error": "On oxides and halides with a U in our tests, it missed measured formation enthalpies by 0.03 eV per atom and volumes by 1% on average. Its competing phases and elements may have used any of our builds. Put on one zero, their energies agreed within 0.13 meV per atom in nine of ten, but about one magnetic run in fifty ended in another state."}, "notes": ["A learned potential took the relaxation's first steps, and DFT finished it. No distortion of lower symmetry was looked for, except any that an order of spins or orbitals brings, so the crystal may be unstable against one.", "The hull is built from a list of measured and predicted phases of these elements, in the same method. Most of those were relaxed by a learned potential and then loosely by DFT, which in a few left the potential's cell as it was.", "The energies of the metals with a U, and of O₂, F₂ and Cl₂, each have a shift that is fitted to measured formation enthalpies.", "In our tests on fluorides of Cr and Co, the method favoured the metal's higher valence by about 0.2 eV per metal atom, which bears on the energy above the hull.", "A label such as Cs1 counts that element's sites, in the structure's order.", "The formation energy is relative to bcc Cs, Ti's fitted energy and F₂'s fitted energy.", "Its gap is called direct or indirect in the zone of the magnetic cell, which is twice as large as the crystal's primitive cell and folds its bands.", "In our tests on five chlorides and bromides, the gap in r²SCAN with a U was up to 1.5 eV too narrow. We have tested no fluoride, whose gap may be several eV too narrow.", "r²SCAN+U can choose the wrong magnetic order, or give one to a crystal that really has none.", "A U can give moments to a compound with one d electron that really has none, as it does the metal SrVO₃, and VO₂, whose ions really pair.", "With a U, an order of the d orbitals can distort a crystal far more than it really does."], "caution": "Some of these results are doubtful; see the notes after them.", "values": {"formation_energy_eV_per_atom": -3.424, "energy_above_hull_meV_per_atom": 0, "band_gap_eV": 2.03, "gap_is_direct": true, "least_direct_gap_eV": 2.03, "density_g_per_cm3": 3.79, "volume_Å3_per_atom": 22.38, "magnetic_order": "antiferromagnetic", "kind_of_order_is_decided_in_this_method": true, "net_moment_μB_per_formula_unit": 0.0, "dimensions_of_bonding": 3, "is_polar": false, "nearest_neighbours_Å": {"Ti–F": 1.95, "Cs–F": 3.12}, "neighbours": {"Cs1": "10 F (8 at 3.12 and 2 at 3.34 Å)", "Cs2": "10 F (8 at 3.14 and 2 at 3.26 Å)", "Ti": "6 F (4 at 1.95 and 2 at 2.05 Å) [TiF₆ octahedron]", "F1": "2 Ti at 2.05 Å (180° apart) and 4 Cs (2 at 3.26 and 2 at 3.34 Å)", "F2": "1 Ti at 1.95 Å and 4 Cs (2 at 3.12 and 2 at 3.14 Å)"}, "shortest_distances_of_other_pairs_Å": {"Cs–Ti": 3.85}, "lowest_mixture_of_other_formulas": [{"formula": "Cs3TiF6", "space_group": "Immm", "share_of_atoms": 0.625, "formation_energy_eV_per_atom": -3.321, "structure_is_from": "the Materials Project"}, {"formula": "CsTiF4", "space_group": "P4/nmm", "share_of_atoms": 0.375, "formation_energy_eV_per_atom": -3.555, "structure_is_from": "the Materials Project"}], "energy_above_that_mixture_meV_per_atom": -15}, "structure": {"cell": {"a": 4.1, "b": 6.528, "c": 6.689}, "sites": [["Cs", "1a", 0, 0, 0], ["Cs", "1g", 0, 0.5, 0.5], ["Ti", "1d", 0.5, 0, 0.5], ["F", "1c", 0, 0, 0.5], ["F", "4v", 0.5, 0.2069, 0.289]], "relaxed_in": "r²SCAN+U (U = 1.4 eV on Ti)", "before_relaxation": {"source": "a calculated one, made by putting other elements into a structure from the Materials Project or the Crystallography Open Database and relaxing it with the learned potential PET-OMat", "space_group": "P4/mmm", "cell": {"a": 6.746, "c": 4.111}, "sites": [["Cs", "2e", 0, 0.5, 0.5], ["Ti", "1a", 0, 0, 0], ["F", "1b", 0, 0, 0.5], ["F", "4j", 0.2069, 0.2069, 0]]}}, "notes_on_the_results": {"notes": ["The crystal's relaxation began in space group P4/mmm with 8 atoms in the primitive cell, and didn't keep that symmetry.", "Through its 6 F, Ti shares corners with 2 Ti (Ti–F–Ti 180°). That count leaves out Cs.", "Another structure of this formula, one built by analogy with a form of Cs₂AlF₅, in space group Pmn2_1, lies 17 meV per atom above the crystal.", "Occupations of the d shells' natural orbitals, out of 1 for each spin, with U = 1.4 eV on Ti: Ti, majority 0.99, 0.20, 0.16, 0.11, 0.10 and minority 0.19, 0.15, 0.10, 0.09, 0.07.", "The electrons with a U may settle in several states, and this is the lowest that a search found in this cell. The orbitals with a U have less symmetry than the starting structure, and the atoms were free to follow."]}, "run_times": {"relaxation_and_ground_state": ["The learned potential PET-MAD, first guess at the structure, which DFT may not use (8 atoms): 14 s on 4 vCPUs (Intel Xeon).", "r²SCAN+U single point, 26 runs: from 5 s to 16 s (both of those: 8 atoms, 48 k-points, spin-polarised) on 4 vCPUs, summing to 4.3 min.", "r²SCAN+U single point (16 atoms, 120 k-points, spin-polarised): 10 s on 16 vCPUs (AMD EPYC).", "r²SCAN+U search for the lowest filling of the orbitals, 3 runs (spin-polarised, light settings): from 9 s (16 atoms, 8 k-points) to 1.8 min (8 atoms, 16 k-points) on 4 vCPUs, summing to 2.4 min.", "r²SCAN+U relaxation, 3 runs (8 atoms, spin-polarised): from 14 s to 16 s (both of those: 54 k-points, 4 steps) on 4 vCPUs (Intel Xeon), summing to 45 s.", "r²SCAN+U relaxation, 2 runs (8 atoms, spin-polarised, 2 steps): 6 s (240 k-points) and 10 s (224 k-points) on 16 vCPUs (AMD EPYC).", "r²SCAN+U single point with band energies, 2 runs (16 atoms, 120 k-points, spin-polarised): 13 s (bands at 21 k-points) and 15 s (bands at 52 k-points) on 16 vCPUs (AMD EPYC).", "Together these used 45 vCPU-minutes."]}}